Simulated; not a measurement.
{"formula": "Ba2SrIn2Bi4", "space_group": "C2/m", "property": "relaxed structure and formation energy", "method": {"name": "r²SCAN+rVV10", "program": "dft"}, "notes": ["The values with spin–orbit coupling rest on a further run, with no atom moved. All the others leave it out.", "The hull is built from a list of measured and predicted phases of these elements, in the same method. Most of those were relaxed by a learned potential and then loosely by DFT, which in a few left the potential's cell as it was.", "Without spin–orbit coupling, which lowers free atoms of Tl, Pb, Bi and Po, the cohesive energy is too high.", "The states at the Fermi level are averaged over about 0.1 eV.", "A label such as Bi1 counts that element's sites, in the structure's order.", "The formation energy is relative to bcc Ba, fcc Sr (ferromagnetic in r²SCAN+rVV10, unlike the real metal; the moments lower that metal by about 8 meV per Sr atom), fcc In and rhombohedral Bi.", "Our list of phases has no other structure of this formula, so none was compared."], "values": {"formation_energy_eV_per_atom": -0.804, "energy_above_hull_meV_per_atom": 0, "cohesive_energy_eV_per_atom": 3.23, "band_gap_eV": 0.0, "states_at_fermi_level_per_eV_per_atom": 0.2, "unenhanced_sommerfeld_coefficient_mJ_per_K2_per_mol_of_atoms": 0.46, "density_g_per_cm3": 7.33, "volume_Å3_per_atom": 35.95, "magnetic_order": "none", "formation_energy_with_spin_orbit_eV_per_atom": -0.795, "band_gap_with_spin_orbit_eV": 0.0, "states_at_fermi_level_with_spin_orbit_per_eV_per_atom": 0.24, "dimensions_of_bonding": 3, "is_polar": false, "nearest_neighbours_Å": {"In–Bi": 2.98, "Sr–Bi": 3.39, "Ba–Bi": 3.68}, "neighbours": {"Ba": "7 Bi (3 at 3.68, 2 at 3.72 and 2 at 3.83 Å), 3 In (1 at 3.74 and 2 at 3.91 Å) and 1 Ba at 4.32 Å [1 more Bi at 4.35 Å]", "Sr": "6 Bi (4 at 3.39 and 2 at 3.42 Å) and 4 In at 3.85 Å", "In": "4 Bi (1 at 2.98, 2 at 3.01 and 1 at 3.13 Å), 3 Ba (1 at 3.74 and 2 at 3.91 Å) and 2 Sr at 3.85 Å", "Bi1": "3 In (2 at 3.01 and 1 at 3.13 Å), 1 Sr at 3.42 Å and 3 Ba at 3.68 Å [1 more Ba at 4.35 Å]", "Bi2": "1 In at 2.98 Å, 1 Bi at 3.34 Å, 2 Sr at 3.39 Å and 4 Ba (2 at 3.72 and 2 at 3.83 Å)"}, "shortest_distances_of_other_pairs_Å": {"In–In": 3.97}, "lowest_mixture_of_other_formulas": [{"formula": "Ba5In2Bi6", "space_group": "Pbam", "share_of_atoms": 0.433, "formation_energy_eV_per_atom": -0.927, "structure_is_by_analogy": true}, {"formula": "Sr5In2Bi6", "space_group": "Pbam", "share_of_atoms": 0.289, "formation_energy_eV_per_atom": -0.859, "structure_is_from": "the Materials Project"}, {"formula": "BaIn2Bi2", "space_group": "P2_1/m", "share_of_atoms": 0.278, "formation_energy_eV_per_atom": -0.538, "structure_is_by_analogy": true}], "energy_above_that_mixture_meV_per_atom": -5}, "structure": {"cell": {"a": 17.301, "b": 5.227, "c": 7.636, "beta": 110.44}, "sites": [["Ba", "4i", 0.1333, 0, 0.6023], ["Sr", "2a", 0, 0, 0], ["In", "4i", 0.3359, 0, 0.9975], ["Bi", "4i", 0.2102, 0, 0.209], ["Bi", "4i", 0.4952, 0, 0.7144]], "relaxed_in": "r²SCAN+rVV10", "before_relaxation": {"source": "a calculated one from the Alexandria database", "space_group": "C2/m", "cell": {"a": 17.549, "b": 5.39, "c": 7.578, "beta": 110.36}, "sites": [["Ba", "4i", 0.1342, 0, 0.6109], ["Sr", "2a", 0, 0, 0], ["In", "4i", 0.3354, 0, 0.9939], ["Bi", "4i", 0.2087, 0, 0.2084], ["Bi", "4i", 0.4932, 0, 0.7129]]}}, "notes_on_the_results": {"notes": ["DFT reaches this structure both by itself and after a learned potential has taken the relaxation's first steps. No distortion of lower symmetry was looked for, except any that an order of spins or orbitals brings, so the crystal may be unstable against one.", "No moments survive from a start with parallel spins.", "Its electrons could fill whole bands, but these overlap the next by at least 1.47 eV."], "on_the_method": {"known_error": "On compounds with a large volume per atom in our tests, it missed measured formation enthalpies by 0.06 eV per atom and volumes by 1.7% on average. Its competing phases and elements may have used any of our builds. Put on one zero, their energies agreed within 0.13 meV per atom in nine of ten, but about one magnetic run in fifty ended in another state."}}, "run_times": {"relaxation_and_ground_state": ["The learned potential PET-MAD, first guess at the structure, which DFT may not use (9 atoms): 15 s on 4 vCPUs (Intel Xeon).", "r²SCAN+rVV10 single point, 4 runs (9 atoms): from 14 s (120 k-points, light settings) to 21 s (36 k-points, spin-polarised) on 4 vCPUs (AMD EPYC), summing to 67 s.", "r²SCAN+rVV10 single point, 2 runs (9 atoms, 120 k-points, spin-polarised, light settings): 10 s each on 16 vCPUs (AMD EPYC).", "r²SCAN+rVV10 relaxation, 5 runs (9 atoms): from 10 s (48 k-points, 6 steps) to 39 s (288 k-points, 11 steps) on 16 vCPUs (AMD EPYC), summing to 2.0 min.", "r²SCAN+rVV10 single point with band energies (9 atoms, 160 k-points, bands at 216 k-points): 25 s on 16 vCPUs (AMD EPYC).", "r²SCAN+rVV10 single point with density of states (9 atoms, 72 k-points, 576-point k-mesh for the density of states): 13 s on 16 vCPUs (AMD EPYC).", "r²SCAN+rVV10+SOC single point with density of states (9 atoms, 72 k-points, 576-point k-mesh for the density of states): 45 s on 16 vCPUs (AMD EPYC).", "Together these used 65 vCPU-minutes."]}}